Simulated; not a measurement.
{"material": "amorphous Sn₅₆Zn₃₈Zr₆ oxide", "nominal_atomic_percent": {"O": 61.83, "Sn": 21.37, "Zn": 14.5, "Zr": 2.29}, "how_its_cells_were_made": "The learned potential PET-MAD-S 1.6 cooled 6 melts of about 101 atoms (starting temperature 3200 to 3500 K) at 70 to 78 K/ps, with its pressure corrected to DFT's, to 45% of their starting temperature, and then to 300 K in a few ps. VASP, in r²SCAN+rVV10 without spin, then relaxed each glass's atoms and volume at 0 K. Springs kept the hot anions from pairing. So fast a quench leaves more disorder than a real glass has, and the composition may really crystallise or unmix.", "cell": "Number 5 of 6. One cell's values scatter about the glass's.", "atoms_in_the_cell": {"O": 62, "Sn": 21, "Zn": 14, "Zr": 3}, "structure": {"method": "A learned potential's quench, last relaxed in r²SCAN+rVV10 by our DFT code.", "cubic_cell_side_angstrom": 10.686, "positions_angstrom": {"O": [[1.38, 3.07, 6.17], [2.65, 0.17, 7.34], [1.47, 8.77, 4.16], [10.67, 6.22, 4.19], [4.17, 3.75, 1.29], [1.42, 4.5, 0.69], [8.19, 9.64, 10.61], [10.43, 3.59, 3.52], [2.04, 6.72, 2.89], [3.94, 9.22, 3.67], [9.31, 2.6, 7.63], [0.25, 10.03, 9.77], [6.58, 2.06, 8.67], [3.51, 1.64, 10.25], [0.4, 9.9, 2.17], [8.97, 8.4, 2.11], [0.39, 7.72, 7.1], [7.35, 2.11, 5.86], [6.33, 2.03, 3.23], [7.86, 10.24, 7.87], [5.34, 10.25, 6.26], [9.93, 4.15, 9.73], [4.39, 2.02, 4.94], [10.41, 4.99, 6.42], [5.75, 5.11, 6.26], [2.78, 9.83, 0.98], [7.73, 10.31, 5.38], [4.56, 6.66, 3.61], [6.6, 10.09, 3.2], [8.75, 1.43, 10.1], [3.81, 2.92, 7.42], [1.21, 2.34, 8.96], [5.59, 8.02, 7.77], [5.86, 4.53, 2.98], [3.16, 8.2, 6.4], [7.6, 4.73, 8.1], [6.46, 6.76, 10.1], [10.42, 10.46, 7.12], [0.89, 7.41, 0.72], [2.44, 5.8, 5.71], [7.51, 3.73, 0.61], [5.38, 8.99, 1.02], [1.72, 0.82, 4.38], [3.76, 1.11, 2.33], [5.41, 4.43, 9.67], [9.33, 7.26, 9.8], [2.69, 4.04, 3.51], [6.17, 1.14, 0.46], [0.46, 1.87, 1.27], [8.34, 7.63, 7.14], [8.17, 5.44, 4.96], [9.69, 5.6, 1.56], [5.09, 10.27, 9.32], [9.78, 0.65, 4.66], [9.65, 8.51, 4.56], [4.15, 6.29, 0.77], [8.83, 0.77, 2.18], [1.19, 5.53, 8.76], [2.98, 8.3, 9.09], [3.87, 5.87, 8.06], [6.58, 7.82, 4.76], [6.82, 6.83, 1.96]], "Sn": [[9.61, 6.8, 5.86], [2.87, 5.27, 1.84], [4.71, 2.68, 9.09], [7.08, 0.25, 9.56], [2.19, 6.89, 7.64], [4.5, 2.9, 3.12], [5.65, 8.31, 2.96], [6.07, 0.87, 4.84], [3.04, 7.52, 4.52], [8.15, 3.28, 9.37], [2.39, 10.34, 2.92], [9.98, 0.25, 0.62], [0.34, 3.74, 7.89], [7.92, 7.75, 0.48], [8.87, 0.94, 6.53], [4.06, 9.53, 7.68], [6.88, 8.83, 6.46], [1.06, 4.51, 4.8], [8.62, 9.94, 3.53], [0.01, 5.91, 10.42], [4.47, 0.16, 0.65]], "Zn": [[9.73, 8.78, 8.33], [3.89, 4.57, 6.5], [1.89, 2.59, 0.06], [10.42, 3.69, 1.5], [1.06, 0.54, 8.38], [9.02, 5.15, 3.31], [0.17, 1.69, 3.46], [0.55, 9.97, 5.43], [4.52, 7.82, 10.39], [1.65, 8.87, 10.45], [7.5, 4.0, 6.24], [2.81, 1.67, 6.08], [6.21, 5.82, 4.48], [7.41, 2.03, 1.67]], "Zr": [[5.9, 5.94, 8.22], [0.2, 7.77, 2.72], [5.91, 5.1, 0.99]]}}, "density": {"method": "The volume that VASP's r²SCAN+rVV10 gave after the learned potential's quench.", "known_error": "It was 4% from the measured density (root mean square) in 45 oxide glasses and dense films.", "g_per_cm3": 6.36}, "thermal_conductivity": {"method": "Calculated by the harmonic theory of Allen and Feldman, in r²SCAN+rVV10 without spin, by our plane-wave PAW DFT code. That relaxed the cell's atoms again at its volume, to 0.003 eV/Å, and found its force constants by perturbation theory, at 500 eV and Γ. They were interpolated to 4×4×4 wavevectors, with the long-ranged forces of the Born charges. A mode's diffusivity sums its couplings to the others by the heat flux, and we gave that sum's delta function a Gaussian's standard deviation of 1 meV, which is four spacings of the lower half of the modes. The modes have Bose–Einstein statistics, and the structure is frozen at every temperature. Anharmonicity, the long free paths of sound waves, any electrons' heat and a film's interfaces are left out.", "known_error": "It usually reads low, and it failed its check on films. For about 55 bulk oxide glasses at room temperature, it gave a median 0.8 of the measured value, and 0.65 to 1.1 for eight in ten. About a quarter of those were measured as diffusivities, which we multiplied by our own heat capacities. For 19 oxide and nitride films the median was 0.8 too, but that range was 0.5 to 1.6, and it predicted the changes between one laboratory's films no better than assuming none. In–Zn and In–Ga–Zn oxides read 0.45 to 0.75, and no oxide of Hf or Zr could be checked. Other temperatures are nearly unchecked, and the cold values can be much lower still, as Si₃N₄'s was at 100 K.", "cautions": ["Some of these results are doubtful; see the notes after them."], "at_300_k_w_per_m_k": 0.892, "along_x_y_and_z_at_300_k_w_per_m_k": [0.857, 0.895, 0.925], "by_temperature_w_per_m_k": {"100 K": 0.479, "150 K": 0.645, "200 K": 0.759, "250 K": 0.838, "300 K": 0.892, "400 K": 0.959, "500 K": 0.996, "600 K": 1.02}, "notes_on_the_results": {"cautions": ["In this cell, the Bragg reflections are near or over our limit for a glass, so there may be some crystalline order."]}}, "dielectric_response": {"method": "Perturbation theory in r²SCAN+rVV10 by our DFT code, on a shifted 2×2×2 mesh, with the ions' part from the harmonic modes at Γ. One soft mode can dominate that part in a cell.", "known_error": "These weren't themselves checked against measurements. In 356 oxide cells both constants were a median 2% above those of a method in VASP, whose static constant erred by about 25% against measured oxides. That one was 1.6 to 1.8 times too high for five of nine films with much La or Zr, and only 0.4 to 0.6 of the four highest measured constants, those of Nb₂O₅, SrTa₂O₆, LaLuO₃ and a bismuth borate.", "electronic_dielectric_constant": 4.31, "static_dielectric_constant": 15.0, "mean_born_charges_e": {"O": -2.14, "Sn": 4.09, "Zn": 2.25, "Zr": 4.99}}, "run_times": ["r²SCAN+rVV10 relaxation, perturbation theory with a field and Allen–Feldman sums in our DFT code (100 atoms): 619 s on 16 vCPUs (AMD EPYC)."]}